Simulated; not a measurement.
{"formula": "Li2CuN", "space_group": "Pnma", "property": "relaxed structure and formation energy", "method": {"name": "r²SCAN", "program": "our DFT code", "known_error": "On compounds other than oxides and halides in our tests, it missed measured formation enthalpies by 0.06 eV per atom and volumes by 1.6% on average. Its competing phases and elements may have used any of our builds. Put on one zero, their energies agreed within 0.13 meV per atom in nine of ten, but about one magnetic run in fifty ended in another state."}, "notes": ["A learned potential took the relaxation's first steps, and DFT finished it. No distortion of lower symmetry was looked for, except any that an order of spins or orbitals brings, so the crystal may be unstable against one.", "The hull is built from a list of measured and predicted phases of these elements, in the same method. Most of those were relaxed by a learned potential and then loosely by DFT, which in a few left the potential's cell as it was.", "In our tests the cohesive energies of 22 transition metals missed by 0.4 eV per atom on average, and a compound carries its elements' errors in proportion.", "The formation energy is relative to bcc Li, fcc Cu and N₂ molecules."], "caution": "Some of these results are doubtful; see the notes after them.", "structure": {"cell": {"a": 5.226, "b": 6.785, "c": 4.8}, "sites": [["Li", "8d", 0.1383, 0.0808, 0.205], ["Cu", "4c", 0.0923, 0.25, 0.7273], ["N", "4c", 0.3568, 0.25, 0.4772]], "relaxed_in": "r²SCAN", "before_relaxation": {"source": "a calculated one from the Alexandria database", "space_group": "Pnma", "cell": {"a": 5.307, "b": 6.805, "c": 4.813}, "sites": [["Li", "8d", 0.1405, 0.0791, 0.2033], ["Cu", "4c", 0.0905, 0.25, 0.7246], ["N", "4c", 0.3569, 0.25, 0.4771]]}}, "values": {"formation_energy_eV_per_atom": -0.369, "energy_above_hull_meV_per_atom": 0, "cohesive_energy_eV_per_atom": 3.33, "band_gap_eV": 0.17, "gap_is_direct": false, "least_direct_gap_eV": 0.46, "density_g_per_cm3": 3.57, "volume_Å3_per_atom": 10.64, "magnetic_order": "none", "dimensions_of_bonding": 3, "is_polar": false, "nearest_neighbours_Å": {"Cu–N": 1.83, "Li–N": 2.06}, "neighbours": {"Li": "3 N (1 at 2.06, 1 at 2.08 and 1 at 2.50 Å), 4 Li (1 at 2.30, 2 at 2.65 and 1 at 2.68 Å) and 4 Cu at 2.57 to 2.77 Å", "Cu": "2 N at 1.83 and 1.88 Å (172° apart), 8 Li at 2.57 to 2.77 Å and 2 Cu at 2.62 Å", "N": "2 Cu at 1.83 and 1.88 Å and 6 Li (2 at 2.06, 2 at 2.08 and 2 at 2.50 Å)"}, "lowest_mixture_of_other_formulas": [{"formula": "Li5CuN2", "space_group": "Immm", "share_of_atoms": 0.667, "formation_energy_eV_per_atom": -0.428, "structure_is_from": "our own calculations"}, {"formula": "LiN", "space_group": "Immm", "share_of_atoms": 0.167, "formation_energy_eV_per_atom": -0.388, "structure_is_from": "OQMD"}, {"formula": "Cu", "share_of_atoms": 0.167}], "energy_above_that_mixture_meV_per_atom": -19}, "notes_on_the_results": {"notes": ["With a gap as narrow as this crystal's, r²SCAN can put the wrong valley lowest, as it does in Ge.", "Through its 3 N, Li shares edges with 2 Li, and corners with 11 Li (Li–N–Li 78 to 141°). That count leaves out Cu.", "An estimate puts this formula's other structure higher. It rests on a stored DFT result in VASP's r²SCAN, shifted by a fit to the scale of our DFT code's r²SCAN. Only the shift depends on a structure that a learned potential relaxed. The nearest is in space group Pbcm, and is estimated to lie about 50 meV per atom higher.", "The relaxed crystal is itself among the listed phases, one from Alexandria.", "No moments survive from a start with parallel spins.", "The band gap is indirect, from a point near k = (0, 0.4, 0.4) to Γ. The least direct gap lies at Γ. Here k is in the reciprocal axes of the conventional cell.", "In r²SCAN, a gap as narrow as this crystal's is often half the real one, or less."]}, "run_times": {"relaxation_and_ground_state": ["The learned potential PET-MAD, first guess at the structure, which DFT may not use (16 atoms): 6 s on 4 vCPUs (AMD EPYC).", "Our DFT code, r²SCAN single point, 5 runs (16 atoms): from 9 s (72 k-points, light settings) to 24 s (72 k-points, spin-polarised) on 4 vCPUs (Intel Xeon), summing to 81 s.", "Our DFT code, r²SCAN relaxation (16 atoms, 96 k-points, 5 steps): 7 s on 16 vCPUs (Intel Xeon).", "Our DFT code, r²SCAN single point with band energies (16 atoms, 144 k-points, bands at 148 k-points): 20 s on 16 vCPUs (Intel Xeon).", "Our DFT code, r²SCAN single point with band energies (16 atoms, 144 k-points, bands at 19 k-points): 20 s on 4 vCPUs (Intel Xeon).", "Together these used 14 vCPU-minutes."]}}